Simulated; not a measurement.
{"formula": "Co2Si", "space_group": "Pnma", "property": "dilute substitutional solute", "of": {"solute": "S"}, "method": {"name": "r²SCAN supercell, relaxed in a fixed cell and corrected for its strain", "program": "dft", "known_error": "In pure non-magnetic metals, plain r²SCAN missed 22 measured heats of solution by 0.13 eV on average and up to 0.5, 32 changes of volume by 0.6 Å³ and up to 3.8, with transition metals' the worst, and 18 bindings with a vacancy by 0.07 eV and up to 0.2, and all three heats at saturation were 0.3 to 0.7 eV too high; no compound was checked; no magnet was checked in this functional."}, "notes": ["One atom of S took the place of one of Si or Co in a ferromagnetic supercell of 72 atoms that repeats every 9.3 Å, and the atoms were relaxed in the fixed cell. Each of three unlike sites was calculated.", "No site between the atoms was calculated. Each relaxation kept its starting symmetry, so a lower form with less would have been missed. Zero-point motion and the entropy of vibrations are left out.", "An element's sites are numbered in the order in which the structure lists them.", "The remaining notes are on the crystal's structure and ground state.", "r²SCAN puts the magnetic metals Cr, Fe and Co too low in energy beside many of their compounds, so one that has been made can seem unstable, most of all where that element is among its competing phases.", "r²SCAN can give a metal moments that are too large, or that the real one lacks, and can choose the wrong order."], "caution": "The crystal's structure or ground state is in some doubt; see the notes after the results.", "structure": {"cell": {"a": 4.853, "b": 3.705, "c": 6.966}, "sites": [["Co", "4c", 0.0353, 0.25, 0.2211], ["Co", "4c", 0.1726, 0.25, 0.5633], ["Si", "4c", 0.201, 0.25, 0.8961]], "relaxed_in": "r²SCAN", "starting_structure": "a measured one from the Crystallography Open Database"}, "values": {"replaces": "Si", "heat_of_solution_from_its_element_eV": 0.29, "chemical_potential_of_the_replaced_atom_for_that_heat_from_its_element_eV": -0.96, "heat_of_solution_at_saturation_eV": 1.31, "change_of_volume_Å3_per_solute_atom": 0.5}, "ground_state": {"method": "r²SCAN", "program": "dft", "energy_above_hull_meV_per_atom": 4, "magnetic_order": "ferromagnetic"}, "notes_on_the_results": {"notes": ["Its heat of solution on Si is 0.29 eV, counted from orthorhombic S₈ (space group Fddd). That is for the growth of the host that favours the solute most, with a chemical potential, counted from the element at 0 K, of −0.96 eV for Si, in equilibrium with solid Co₃Si (structure by analogy). It would be 2.17 eV on Co1 and 2.39 eV on Co2, in the growth that favours each. At saturation the heat on Si is 1.31 eV, with chemical potentials, counted from the elements at 0 K, of −1.02 eV for S and −0.96 eV for Si, in equilibrium with solid Co₃Si (structure by analogy) and solid CoS from our own calculations. That heat depends on how stable solid Co₃Si and solid CoS really are, for which only a predicted structure was used. The higher that is, the less dissolves.", "Relaxing moves the nearest atoms: 10 Co by between 0.08 Å inwards and 0.11 Å outwards. By the cell's stress and the host's bulk modulus, each atom of S would swell the crystal by 0.5 Å³, or 5% of a mean atom's volume. The S has next to no moment. It changes the crystal's net moment by −0.38 μB.", "The remaining notes are on the crystal's structure and ground state.", "Learned potentials relaxed some other structures of this formula and put them higher, and DFT didn't calculate them, so one may still be lower."]}, "run_times": {"this_property": ["Choice of a supercell: 2 s on 16 vCPUs (AMD EPYC).", "r²SCAN single point, 3 runs (12 atoms, 1,152 k-points, spin-polarised): 69 s to 2.6 min each on 16 vCPUs (AMD EPYC), summing to 5.5 min.", "r²SCAN single point, 3 runs (72 atoms, 192 k-points, spin-polarised): 8.9 to 9.6 min each on 32 vCPUs (AMD EPYC), summing to 28 min.", "r²SCAN relaxation in a fixed cell, 6 runs (72 atoms, 24 k-points, spin-polarised): from 3.8 min (5 steps) to 7.5 min (9 steps) on 16 vCPUs (AMD EPYC), summing to 29 min.", "Together these used 24 vCPU-hours.", "Its runs, timed or not, include those on the perfect crystal, but not any shared ones behind its elements' energies and its competing phases."]}}